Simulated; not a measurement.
{"formula": "V5S8", "space_group": "C2/m", "property": "a calculation that gave no result", "of": {"calculation": "a search for hops corrected in HSE06", "settings": {"ion": "S", "by": "vacancy", "directions": 1}}, "method": {"name": "a search for hops corrected in HSE06, for the crystal as relaxed in r²SCAN", "program": "dft"}, "notes": ["The remaining notes are on the crystal's structure and ground state.", "r²SCAN can choose the wrong magnetic order, or give one to a crystal that really has none."], "caution": "The crystal's structure or ground state is in some doubt; see the notes after the results.", "structure": {"cell": {"a": 11.394, "b": 6.846, "c": 8.06, "beta": 134.03}, "sites": [["V", "2a", 0, 0, 0], ["V", "4h", 0, 0.2804, 0.5], ["V", "4i", 0.2776, 0, 0.0348], ["S", "4i", 0.0143, 0, 0.3187], ["S", "4i", 0.4437, 0, 0.6578], ["S", "8j", 0.2101, 0.2457, 0.1675]], "relaxed_in": "r²SCAN", "starting_structure": "a calculated one from the Materials Project"}, "ground_state": {"method": "r²SCAN", "program": "dft", "energy_above_hull_meV_per_atom": 0, "magnetic_order": "antiferromagnetic"}, "notes_on_the_results": {"notes": ["No barrier is given for S by vacancies, since in the saddle's supercell, atoms over 4.5 Å from the vacancy ended with their orbitals filled otherwise than in the perfect crystal. The search ran in the learned potential PET-OMat, in a supercell of 52 atoms that repeats every 8.2 Å, with the crystal's lattice held. The vacancy is made by removing S²⁻, against a uniform background charge. The lattice is r²SCAN's, and HSE06's own could give another barrier. r²SCAN by the DFT code ran first, and put the saddle that seems to limit the path at 1.39 eV above one form of the vacancy, which needn't be the lowest in r²SCAN, with no correction for the cell's size. That isn't HSE06's value. As the potential relaxes it in this supercell, without DFT, the vacancy is lowest at S2. It is 0.03 eV higher at S1 and 0.04 eV higher at S3. In HSE06, S2 is the lowest, and S1 is 0.11 eV higher and S3 is 0.38 eV higher. Energies are counted from the vacancy's lowest form, and the potential's values, in the same supercell, are in brackets. Those values and all of the potential's other figures below come from structures that the potential relaxed and DFT didn't. The vacancy's hops calculated in HSE06 are one from S1 to S3, of 3.29 Å, with its saddle at 1.14 eV (0.84); one from S2 to S1, of 3.44 Å, at 1.25 eV (1.20); one from S1 to S1, of 3.16 Å in the ac plane, at 1.41 eV (1.30); one from S2 to S3, of 3.30 Å along ⟨112⟩, at 1.59 eV (1.20); one from S2 to S3, of 3.56 Å, at 1.79 eV (1.26). The potential's own energies, on structures that it relaxed and DFT didn't, give 1.20 eV in this supercell. Taken as they stand, DFT's give a path along b at 1.25 eV. That figure fails a check, so it may be far off, and doesn't count as a value. In the supercell the potential has 1.20 eV for the saddle that limits its own easiest path, and on the same structures, with no atom moved, a second potential, MACE-MPA-0, has 1.09 eV.", "The remaining notes are on the crystal's structure and ground state.", "Only estimates put some other structures of this formula higher, so one may still be lower. They rest partly on a stored DFT result in the DFT code's r²SCAN+rVV10, shifted by a fit to the scale of the DFT code's r²SCAN, and partly on a structure that a learned potential relaxed, and DFT didn't.", "In its magnetic order, a distortion strains the crystal by up to 0.9% and shifts atoms by up to 0.07 Å, which is averaged out in the structure that is given.", "Calculated moments can open a gap as narrow as this crystal's in one that is really a metal, as r²SCAN's do in TaSe₂, though a real gap may also be wider."]}, "run_times": {"this_calculation": ["PBEsol+U single point, 6 runs (26 atoms, 8 k-points, spin-polarised): 12 to 24 s each on 4 vCPUs (AMD EPYC), summing to 1.9 min.", "PBEsol+U search for the lowest filling of the orbitals (26 atoms, 8 k-points, spin-polarised, light settings): 2.3 min on 4 vCPUs (AMD EPYC).", "HSE06 single point, 51 runs (spin-polarised): from 20 s (26 atoms, 4 k-points) to 6.5 min (51 atoms, 6 k-points, charged cell) on 16 vCPUs (AMD EPYC), summing to 3.6 h.", "r²SCAN single point (26 atoms, 4 k-points, spin-polarised): 10 s on 4 vCPUs (AMD EPYC).", "r²SCAN single point, 35 runs (51 atoms, 6 k-points, spin-polarised, charged cell): 19 to 30 s each on 16 vCPUs (AMD EPYC), summing to 13 min.", "The learned potential PET-OMat, relaxations and nudged elastic bands for a vacancy's hops, then single points of the smaller cell in MACE-MPA-0 (51 atoms, at least 11 paths, minima and saddles relaxed again with 311 atoms): 8.0 min on 16 vCPUs (AMD EPYC).", "The learned potential PET-OMat, finite-difference Hessian to precondition DFT's steps, 8 runs (51 atoms): 20 to 39 s each on 4 vCPUs (AMD EPYC), summing to 4.1 min.", "r²SCAN single point, 37 runs (51 atoms, 6 k-points, spin-polarised, charged cell): 23 to 53 s each on 16 vCPUs (AMD EPYC), summing to 17 min.", "Together these used 68 vCPU-hours."]}}